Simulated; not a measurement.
{"series": "Responses to fields and strains: ZrO2 with 1 Si on cation sites and n uncompensated anion vacancies, in a cell of 32 formula units, stress-free", "what_changes": "the number n", "about": "These values are gathered from the members' own records, and the series may have further members that aren't given here. A pair of members is compared in the methods that have both. The methods disagree on it if two put it in opposite orders, each by more than any stated margin, and it's otherwise too close to tell if one is within that margin. Signs are counted likewise. A percentage is null where the mean size is within the margin. Agreement between methods doesn't show that they're right.", "quantities": [{"quantity": "the polar phase's mean static permittivity", "methods_and_checks": ["DFT, for one domain at 0 K, from structures that the learned potential PET-MAD proposed. Each functional has its own relaxations. Against measurements, the static permittivity of stress-free cells in r²SCAN+rVV10 had errors of −31 to +145% (8 values) in HfO2 and its alloys and −11 to +27% (6 values) in ZrO2 and its alloys."], "members": [{"member": "n = 0 (Zr31SiO64)", "r²SCAN+rVV10": 26.1, "r²SCAN": 26.8, "PBEsol": 28.0, "LDA": 25.6, "HSE06": 25.6}, {"member": "n = 1 (Zr31SiO63)", "r²SCAN+rVV10": 25.8, "r²SCAN": 26.2, "PBEsol": 26.7, "LDA": 25.0, "HSE06": 25.0}, {"member": "n = 2 (Zr31SiO62)", "r²SCAN+rVV10": 25.7, "r²SCAN": 26.7, "PBEsol": 26.8, "LDA": 25.3, "HSE06": 25.8}], "agreement": {"margin": 0.3, "all methods": {"on_each_member's_sign": {"agree": 3, "disagree": 0}, "on_each_pair's_order": {"agree": 0, "disagree": 0, "too_close_to_tell": 3}}, "r²SCAN against r²SCAN+rVV10": {"on_each_member's_sign": {"agree": 3, "disagree": 0}, "on_each_pair's_order": {"agree": 0, "disagree": 0, "too_close_to_tell": 3}, "mean_difference": 0.7, "mean_absolute_difference_as_percent_of_the_mean_size": 2.7, "mean_absolute_difference_in_changes_between_members_as_percent_of_their_mean_size": null}, "PBEsol against r²SCAN+rVV10": {"on_each_member's_sign": {"agree": 3, "disagree": 0}, "on_each_pair's_order": {"agree": 1, "disagree": 0, "too_close_to_tell": 2}, "mean_difference": 1.3, "mean_absolute_difference_as_percent_of_the_mean_size": 5.0, "mean_absolute_difference_in_changes_between_members_as_percent_of_their_mean_size": null}, "LDA against r²SCAN+rVV10": {"on_each_member's_sign": {"agree": 3, "disagree": 0}, "on_each_pair's_order": {"agree": 0, "disagree": 0, "too_close_to_tell": 3}, "mean_difference": -0.567, "mean_absolute_difference_as_percent_of_the_mean_size": 2.2, "mean_absolute_difference_in_changes_between_members_as_percent_of_their_mean_size": null}, "HSE06 against r²SCAN+rVV10": {"on_each_member's_sign": {"agree": 3, "disagree": 0}, "on_each_pair's_order": {"agree": 0, "disagree": 0, "too_close_to_tell": 3}, "mean_difference": -0.4, "mean_absolute_difference_as_percent_of_the_mean_size": 1.8, "mean_absolute_difference_in_changes_between_members_as_percent_of_their_mean_size": null}}}, {"quantity": "the polar phase's e33, in C/m²", "methods_and_checks": ["DFT, for one domain at 0 K, from structures that the learned potential PET-MAD proposed. Each functional has its own relaxations. Signs are for an axis along the polarisation, as counted from the fluorite structure. This quantity wasn't checked against measurements in HfO2 or ZrO2."], "members": [{"member": "n = 0 (Zr31SiO64)", "r²SCAN+rVV10": -1.83, "r²SCAN": -1.68, "PBEsol": -1.66, "LDA": -1.86, "HSE06": -1.6}, {"member": "n = 1 (Zr31SiO63)", "r²SCAN+rVV10": -1.77, "r²SCAN": -1.63, "PBEsol": -1.7, "LDA": -1.96, "HSE06": -1.53}, {"member": "n = 2 (Zr31SiO62)", "r²SCAN+rVV10": -2.01, "r²SCAN": -1.77, "PBEsol": -1.92, "LDA": -2.18, "HSE06": -1.61}], "agreement": {"margin": 0.015, "all methods": {"on_each_member's_sign": {"agree": 3, "disagree": 0}, "on_each_pair's_order": {"agree": 1, "disagree": 1, "too_close_to_tell": 1}}, "r²SCAN against r²SCAN+rVV10": {"on_each_member's_sign": {"agree": 3, "disagree": 0}, "on_each_pair's_order": {"agree": 3, "disagree": 0}, "mean_difference": 0.177, "mean_absolute_difference_as_percent_of_the_mean_size": 9.4, "mean_absolute_difference_in_changes_between_members_as_percent_of_their_mean_size": 41.7}, "PBEsol against r²SCAN+rVV10": {"on_each_member's_sign": {"agree": 3, "disagree": 0}, "on_each_pair's_order": {"agree": 2, "disagree": 1}, "mean_difference": 0.11, "mean_absolute_difference_as_percent_of_the_mean_size": 5.9, "mean_absolute_difference_in_changes_between_members_as_percent_of_their_mean_size": 41.7}, "LDA against r²SCAN+rVV10": {"on_each_member's_sign": {"agree": 3, "disagree": 0}, "on_each_pair's_order": {"agree": 2, "disagree": 1}, "mean_difference": -0.13, "mean_absolute_difference_as_percent_of_the_mean_size": 7.0, "mean_absolute_difference_in_changes_between_members_as_percent_of_their_mean_size": 66.7}, "HSE06 against r²SCAN+rVV10": {"on_each_member's_sign": {"agree": 3, "disagree": 0}, "on_each_pair's_order": {"agree": 2, "disagree": 0, "too_close_to_tell": 1}, "mean_difference": 0.29, "mean_absolute_difference_as_percent_of_the_mean_size": 15.5, "mean_absolute_difference_in_changes_between_members_as_percent_of_their_mean_size": 70.8}}}, {"quantity": "the polar phase's d33 with its plane clamped, in pm/V", "methods_and_checks": ["DFT, for one domain at 0 K, from structures that the learned potential PET-MAD proposed. Each functional has its own relaxations. Signs are for an axis along the polarisation, as counted from the fluorite structure. This quantity wasn't checked against measurements in HfO2 or ZrO2."], "members": [{"member": "n = 0 (Zr31SiO64)", "r²SCAN+rVV10": -4.96, "r²SCAN": -4.51, "PBEsol": -4.58, "LDA": -4.96, "HSE06": -4.16}, {"member": "n = 1 (Zr31SiO63)", "r²SCAN+rVV10": -4.93, "r²SCAN": -4.51, "PBEsol": -4.89, "LDA": -5.48, "HSE06": -4.08}, {"member": "n = 2 (Zr31SiO62)", "r²SCAN+rVV10": -5.86, "r²SCAN": -5.08, "PBEsol": -5.81, "LDA": -6.49, "HSE06": -4.42}], "agreement": {"margin": 0.05, "all methods": {"on_each_member's_sign": {"agree": 3, "disagree": 0}, "on_each_pair's_order": {"agree": 2, "disagree": 1}}, "r²SCAN against r²SCAN+rVV10": {"on_each_member's_sign": {"agree": 3, "disagree": 0}, "on_each_pair's_order": {"agree": 2, "disagree": 0, "too_close_to_tell": 1}, "mean_difference": 0.55, "mean_absolute_difference_as_percent_of_the_mean_size": 10.5, "mean_absolute_difference_in_changes_between_members_as_percent_of_their_mean_size": 38.7}, "PBEsol against r²SCAN+rVV10": {"on_each_member's_sign": {"agree": 3, "disagree": 0}, "on_each_pair's_order": {"agree": 2, "disagree": 0, "too_close_to_tell": 1}, "mean_difference": 0.157, "mean_absolute_difference_as_percent_of_the_mean_size": 3.0, "mean_absolute_difference_in_changes_between_members_as_percent_of_their_mean_size": 36.6}, "LDA against r²SCAN+rVV10": {"on_each_member's_sign": {"agree": 3, "disagree": 0}, "on_each_pair's_order": {"agree": 2, "disagree": 0, "too_close_to_tell": 1}, "mean_difference": -0.393, "mean_absolute_difference_as_percent_of_the_mean_size": 7.5, "mean_absolute_difference_in_changes_between_members_as_percent_of_their_mean_size": 67.7}, "HSE06 against r²SCAN+rVV10": {"on_each_member's_sign": {"agree": 3, "disagree": 0}, "on_each_pair's_order": {"agree": 2, "disagree": 0, "too_close_to_tell": 1}, "mean_difference": 1.03, "mean_absolute_difference_as_percent_of_the_mean_size": 19.6, "mean_absolute_difference_in_changes_between_members_as_percent_of_their_mean_size": 68.8}}}, {"quantity": "the tetragonal phase's mean static permittivity", "methods_and_checks": ["DFT, for one domain at 0 K, from structures that the learned potential PET-MAD proposed. Each functional has its own relaxations. Against measurements, the static permittivity of stress-free cells in r²SCAN+rVV10 had errors of −31 to +145% (8 values) in HfO2 and its alloys and −11 to +27% (6 values) in ZrO2 and its alloys."], "members": [{"member": "n = 0 (Zr31SiO64)", "r²SCAN+rVV10": 41.7, "r²SCAN": 48.1, "PBEsol": 43.6, "LDA": 34.0, "HSE06": 45.3}, {"member": "n = 1 (Zr31SiO63)", "r²SCAN+rVV10": 40.6, "r²SCAN": 46.6, "PBEsol": 42.5, "LDA": 33.2, "HSE06": 43.9}, {"member": "n = 2 (Zr31SiO62)", "r²SCAN+rVV10": 39.7, "r²SCAN": 45.2, "PBEsol": 41.8, "LDA": 33.7, "HSE06": 42.7}], "agreement": {"margin": 0.3, "all methods": {"on_each_member's_sign": {"agree": 3, "disagree": 0}, "on_each_pair's_order": {"agree": 1, "disagree": 1, "too_close_to_tell": 1}}, "r²SCAN against r²SCAN+rVV10": {"on_each_member's_sign": {"agree": 3, "disagree": 0}, "on_each_pair's_order": {"agree": 3, "disagree": 0}, "mean_difference": 5.97, "mean_absolute_difference_as_percent_of_the_mean_size": 14.7, "mean_absolute_difference_in_changes_between_members_as_percent_of_their_mean_size": 45.0}, "PBEsol against r²SCAN+rVV10": {"on_each_member's_sign": {"agree": 3, "disagree": 0}, "on_each_pair's_order": {"agree": 3, "disagree": 0}, "mean_difference": 1.97, "mean_absolute_difference_as_percent_of_the_mean_size": 4.8, "mean_absolute_difference_in_changes_between_members_as_percent_of_their_mean_size": 10.0}, "LDA against r²SCAN+rVV10": {"on_each_member's_sign": {"agree": 3, "disagree": 0}, "on_each_pair's_order": {"agree": 1, "disagree": 1, "too_close_to_tell": 1}, "mean_difference": -7.03, "mean_absolute_difference_as_percent_of_the_mean_size": 17.3, "mean_absolute_difference_in_changes_between_members_as_percent_of_their_mean_size": 85.0}, "HSE06 against r²SCAN+rVV10": {"on_each_member's_sign": {"agree": 3, "disagree": 0}, "on_each_pair's_order": {"agree": 3, "disagree": 0}, "mean_difference": 3.3, "mean_absolute_difference_as_percent_of_the_mean_size": 8.1, "mean_absolute_difference_in_changes_between_members_as_percent_of_their_mean_size": 30.0}}}, {"quantity": "the monoclinic phase's mean static permittivity", "methods_and_checks": ["DFT, for one domain at 0 K, from structures that the learned potential PET-MAD proposed. Each functional has its own relaxations. Against measurements, the static permittivity of stress-free cells in r²SCAN+rVV10 had errors of −31 to +145% (8 values) in HfO2 and its alloys and −11 to +27% (6 values) in ZrO2 and its alloys."], "members": [{"member": "n = 0 (Zr31SiO64)", "r²SCAN+rVV10": 19.2, "r²SCAN": 19.5, "PBEsol": 20.1, "LDA": 19.9, "HSE06": 18.8}, {"member": "n = 1 (Zr31SiO63)", "r²SCAN+rVV10": 19.2, "r²SCAN": 19.5, "PBEsol": 20.1, "LDA": 19.2, "HSE06": 18.7}, {"member": "n = 2 (Zr31SiO62)", "r²SCAN+rVV10": 20.3, "r²SCAN": 20.5, "PBEsol": 21.3, "LDA": 20.3, "HSE06": 19.6}], "agreement": {"margin": 0.2, "all methods": {"on_each_member's_sign": {"agree": 3, "disagree": 0}, "on_each_pair's_order": {"agree": 2, "disagree": 0, "too_close_to_tell": 1}}, "r²SCAN against r²SCAN+rVV10": {"on_each_member's_sign": {"agree": 3, "disagree": 0}, "on_each_pair's_order": {"agree": 2, "disagree": 0, "too_close_to_tell": 1}, "mean_difference": 0.267, "mean_absolute_difference_as_percent_of_the_mean_size": 1.4, "mean_absolute_difference_in_changes_between_members_as_percent_of_their_mean_size": 9.1}, "PBEsol against r²SCAN+rVV10": {"on_each_member's_sign": {"agree": 3, "disagree": 0}, "on_each_pair's_order": {"agree": 2, "disagree": 0, "too_close_to_tell": 1}, "mean_difference": 0.933, "mean_absolute_difference_as_percent_of_the_mean_size": 4.8, "mean_absolute_difference_in_changes_between_members_as_percent_of_their_mean_size": 9.1}, "LDA against r²SCAN+rVV10": {"on_each_member's_sign": {"agree": 3, "disagree": 0}, "on_each_pair's_order": {"agree": 2, "disagree": 0, "too_close_to_tell": 1}, "mean_difference": 0.233, "mean_absolute_difference_as_percent_of_the_mean_size": 1.2, "mean_absolute_difference_in_changes_between_members_as_percent_of_their_mean_size": 63.6}, "HSE06 against r²SCAN+rVV10": {"on_each_member's_sign": {"agree": 3, "disagree": 0}, "on_each_pair's_order": {"agree": 2, "disagree": 0, "too_close_to_tell": 1}, "mean_difference": -0.533, "mean_absolute_difference_as_percent_of_the_mean_size": 2.7, "mean_absolute_difference_in_changes_between_members_as_percent_of_their_mean_size": 27.3}}}]}